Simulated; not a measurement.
{"formula": "La3Au2In4", "space_group": "C2/m", "property": "plasma frequency and Fermi velocity", "method": {"name": "r²SCAN", "program": "The DFT code and BoltzTraP2 26.3.1", "known_error": "In our tests on 28 metals, its plasma frequencies missed the measured ones by 13% in the median and were mostly too high, most of all in the magnets Fe and FeSn, at 1.7 and 2.6 times the measured."}, "notes": ["BoltzTraP2 interpolated the bands from 1796 irreducible k-points. The sums over the Fermi surface are at 300 K, without spin–orbit coupling. The plasma frequency is Drude's, unscreened. All electrons are taken to have one mean free path λ, which isn't calculated. Correlations that make electrons heavier are left out."], "values": {"plasma_frequency_eV": 2.29, "rms_fermi_velocity_1e5_m_per_s": 3.02, "resistivity_times_mean_free_path_1e-16_ohm_m2": 31.1, "lowest_plasma_frequency_eV": 1.94, "highest_plasma_frequency_eV": 2.65, "resistivity_times_mean_free_path_along_best_axis_1e-16_ohm_m2": 23.1, "resistivity_times_mean_free_path_along_worst_axis_1e-16_ohm_m2": 41.2}, "structure": {"cell": {"a": 11.684, "b": 4.838, "c": 9.288, "beta": 112.91}, "sites": [["La", "2a", 0, 0, 0], ["La", "4i", 0.3218, 0, 0.3556], ["Au", "4i", 0.3981, 0, 0.7281], ["In", "4i", 0.0214, 0, 0.3562], ["In", "4i", 0.258, 0, 0.9161]], "relaxed_in": "r²SCAN", "starting_structure": "a calculated one from the Alexandria database"}, "ground_state": {"method": "r²SCAN", "program": "dft", "energy_above_hull_meV_per_atom": 9, "magnetic_order": "none"}, "notes_on_the_results": {"notes": ["The plasma frequency is 2.65 eV at 2° from the normal to the bc plane, 2.21 along b and 1.94 at 2° from c, with a root mean square of 2.29. On their own k-mesh, these sums have 0.59 states per eV and atom at the Fermi level.", "The resistivity times λ is 23.1 × 10⁻¹⁶ Ω m² at 5° from the normal to the bc plane, 34.5 along b and 41.2 at 5° from c, with a harmonic mean of 31.1."]}, "run_times": {"this_property": ["r²SCAN single point with band energies, 8 runs (9 atoms, 192 k-points): from 15 s (bands at 104 k-points) to 43 s (bands at 898 k-points) on 16 vCPUs, summing to 3.7 min.", "BoltzTraP2, band interpolation and Boltzmann transport, 4 runs (9 atoms): from 3 s (5 bands, 104 irreducible k-points) to 13 s (6 bands, 1,796 irreducible k-points) on 4 vCPUs (AMD EPYC), summing to 23 s.", "Together these used 61 vCPU-minutes."]}}